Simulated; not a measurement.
{"formula": "SnO2", "space_group": "P4_2/mnm", "property": "point defect", "of": {"defect": "Fe on Sn's site"}, "method": {"name": "HSE06 supercell at one k-point, with the atoms relaxed from where r²SCAN left them after a search in PBEsol, and corrected for its size", "program": "VASP 6.6.1, with our DFT code for the band gap and the permittivities, and pydefect 0.10.1 for the correction", "known_error": "Twelve levels of V to Ni in five semiconductors, none an oxide or halide, lay 0.2 eV too near the valence band on average and up to 0.75; those tests had no relaxation in the hybrid. This method failed a later check on 3d metals on a host atom's site, though it would have passed without the cases in Ge. It missed 10 of 29 measured levels, and we allowed at most a fifth. With each missed one put at a band edge, it was off by 22% of the gap on average, and a guess of mid-gap by 22%. That leaves out 16 more, which it hadn't settled or hadn't been run for. Of the 14 in hosts other than Ge it missed 1, and was off by 9%, against that guess's 22%."}, "notes": ["Charges from +2 to −4 were calculated, in a supercell of 72 atoms whose images lie 9.5 Å apart. There, at one mean-value k-point, away from Γ, VASP relaxed 39 defect structures with PBEsol, and then, with r²SCAN, the best at each charge that the defect held. A relaxation stops, often at its first step in the second functional, once it is predicted to gain under 4 meV more in the first or 8 meV in the second, and that gain is counted. One that runs out of steps may have up to 50 meV left. The size correction (after Kumagai and Oba) uses a static permittivity of 9.6 to 11.9 by axis.", "Only the nearest neighbours are listed, so longer bonds may be left out.", "The remaining notes are on the crystal's structure and ground state.", "The gap of an oxide of Zn, Cd, In or tetravalent Sn in r²SCAN is often half the real one."], "caution": "Some of these results are doubtful; see the notes after them.", "values": {"stable_charges": null, "transition_levels": null}, "structure": {"cell": {"a": 4.76, "c": 3.201}, "sites": [["Sn", "2a", 0, 0, 0], ["O", "4f", 0.3059, 0.3059, 0]], "relaxed_in": "r²SCAN", "starting_structure": "a measured one from the Crystallography Open Database"}, "ground_state": {"method": "r²SCAN", "program": "our DFT code", "energy_above_hull_meV_per_atom": 0, "magnetic_order": "none"}, "notes_on_the_results": {"notes": ["The defect's levels aren't settled, since at a charge of −2 a run didn't finish or didn't settle. The study goes on without counting those runs of the defect, so none of the numbers below is settled. That leaves no calculated state at a charge of −2, though one there may be stable. It may lie far lower, so any formation energy below may be far too high, and any charge beyond those that were calculated is a guess.", "VASP then relaxed the perfect cell and seven of the defect's structures in HSE06, on the same lattice. The perfect cell's atoms hardly moved. The valence-band top is the perfect cell's highest level, moved by r²SCAN's step from its k-point to the true top, and the gap of 2.8 eV is HSE06's by our DFT code. These values leave out spin–orbit coupling, which hardly changes the ground state's gap.", "As the Fermi level rises through the gap, the defect's charge goes from +1 to −1. (+1/−1) lies 0.67 eV above the valence-band top and 2.17 eV below the conduction-band bottom. It takes more than one electron at once, but there the charge 0 lies 0.03 eV higher, so near that a negative U isn't shown.", "Counting from the valence-band top, the study from r²SCAN's energies, in the same gap, has (+1/0) at 1.29 eV; (0/−1) at 1.63 eV.", "At a charge of −1, with five unpaired electrons and 88% of the atoms' spin on one Fe, it has 6 O at 2.04 Å, where Sn had 6 O at 2.06 Å. At a charge of +1, with three unpaired electrons and 90% of the atoms' spin on one Fe, it has 6 O at 1.89 to 1.94 Å, where Sn had 6 O at 2.06 Å.", "In HSE06 some of the charge is in a band at a charge of −4, so that state is left out.", "At a charge of +2 the run of a structure that isn't among the stable ones in r²SCAN didn't finish soundly, and is left out.", "The defect's own relaxation in HSE06 gained 0.13 eV at +2, 0.01 eV at +1, 0.01 eV at 0 and 0.02 eV at −1.", "At a charge of +1 the defect can capture an electron from the conduction-band bottom, which frees 2.14 eV. Its luminescence isn't settled, since its levels aren't, so these numbers are only for information. The atoms then move, by 1.1 amu^½ Å in mass-weighted distance, and give 0.53 eV to phonons, so the emission peaks at 1.61 eV. Of that relaxation, 0.29 eV is the correction for the cell's size, mostly for the ions' polarisation beyond it. The motion and its forces are only those within the cell. By the forces that set off that motion, the phonons' mean energy is 66 meV, and so the Huang–Rhys factor is 8.1. That makes the band 0.44 eV wide at half its height in the cold, and 0.48 eV at 300 K. The two states' parabolas cross 1.2 eV up, which is the classical barrier to capture without light. Any error in HSE06's gap passes into these energies. This capture is at the level (+1/0), 0.70 eV above the valence-band top and 2.14 eV below the conduction-band bottom. That isn't among the levels above, since the state at a charge of 0 misses being stable by 0.03 eV where it comes nearest. In that state, with two unpaired electrons and 92% of the atoms' spin on one Fe, it has 6 O at 1.93 Å, where Sn had 6 O at 2.06 Å.", "At a charge of +2 at least one starting structure didn't settle, or rearranged the whole cell, and is left out. Where Fe has a partly filled d or f shell, its levels are less sure, since its starting structures and spins come from semilocal functionals, and a hybrid too can misplace such a shell. At a charge of +2 a state with four unpaired electrons lay lowest in PBEsol, but had some of its charge in a band. So the one that was kept, with no unpaired electrons, may be an excited state, and that charge more stable than it seems.", "No functional gave this defect settled charges or levels, so there are none to compare. The defect wasn't calculated in DD-RSH-CAM.", "Across a series of dopants on Sn's site in this crystal, r²SCAN, HSE06 and DD-RSH-CAM only partly agree on the trend of the levels that all three give as values. Among 12 dopants, 15 pairs of those levels have the same charges and lie at least 5% of the gap apart in some functional, and all three put 10 of these pairs in the same order. That leaves out any level that one of them doesn't settle, on which they may agree less. On whether a dopant can turn positive, negative, both or neither anywhere in the gap, they agree for 8 of the 12 whose stable charges all three give."]}, "run_times": {"this_property": ["Our DFT code, r²SCAN single point (6 atoms, 175 k-points): 2 s on 4 vCPUs (AMD EPYC).", "Our DFT code, HSE06 single point (6 atoms, 175 k-points): 9 s on 16 vCPUs (AMD EPYC).", "Our DFT code, r²SCAN single point with band energies (6 atoms, 250 k-points, bands at 4 k-points): 5 s on 4 vCPUs (AMD EPYC).", "Our DFT code, r²SCAN DFPT Γ-point phonons, permittivity and Born charges with their ground state (6 atoms, 192 k-points, further k-points of its own for the field's response): 4 s on one H100 GPU.", "pydefect, finite-size charge corrections, 43 runs: 2 to 4 s each on 4 vCPUs (AMD EPYC), summing to 1.9 min.", "Its runs, timed or not, include those on the perfect crystal, and the semilocal search for the defect's structures."]}}